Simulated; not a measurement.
{"formula": "FeNi2Cu", "space_group": "R-3m", "property": "magnetocrystalline anisotropy and orbital moments", "method": {"name": "r²SCAN with spin–orbit coupling, in the projected form, by second variation, summed by tetrahedra", "program": "dft", "known_error": "On 20 ferromagnetic metals in our tests, given their measured structures and orders, it had the measured easy direction for 16 and the anisotropy constant within a factor of two for 10, but another order can reverse its sign. r²SCAN has no unique form for spins that can tilt. On 60 random magnets with small cells, in the DFT code but with smearing, older PAW data and coarser k-meshes, the spin–orbit part in its multicollinear form, which we trust less, differed from the projected form's by a median of 21%, and had the other sign for 6. In the projected form, second variation came within 10% of self-consistent runs for 56 of the 58 of those that had both."}, "notes": ["The anisotropy is for 0 K, and includes the dipolar energy. We haven't tested the orbital moments against measurements.", "The remaining notes are on the crystal's structure and ground state.", "r²SCAN puts the magnetic metals Cr, Fe and Co too low in energy beside many of their compounds, so one that has been made can seem unstable, most of all where that element is among its competing phases.", "r²SCAN can give a metal moments that are too large, or that the real one lacks, and can choose the wrong order."], "caution": "Some of these results are doubtful; see the notes after them.", "values": {"anisotropy_constant_MJ_per_m3": -0.9, "anisotropy_energy_meV_per_magnetic_atom": -0.083, "easy_plane_at_right_angles_to": "c", "direction_is_clear_of_the_k_point_error": true, "orbital_moments_μB": {"spins along c": {"Fe": 0.057, "Ni": 0.052}, "spins along a": {"Fe": 0.049, "Ni": 0.048}}}, "structure": {"cell": {"a": 2.501, "c": 24.53}, "sites": [["Fe", "3a", 0, 0, 0], ["Ni", "6c", 0, 0, 0.251], ["Cu", "3b", 0, 0, 0.5]], "relaxed_in": "r²SCAN", "starting_structure": "a calculated one from the Alexandria database"}, "ground_state": {"method": "r²SCAN", "program": "dft", "energy_above_hull_meV_per_atom": 92, "magnetic_order": "antiferromagnetic", "kind_of_order_is_decided_in_this_method": false}, "notes_on_the_results": {"notes": ["In the calculated order, spins are parallel out to 4.33 Å, and opposed in all of the Ni–Ni pairs at 4.38 Å and in none at 4.97 Å. The real crystal's pattern can be another.", "Spin–orbit coupling is added to the collinear state by second variation. In r²SCAN the spin moments within atomic spheres are Fe ±2.92, Ni ±0.74 μB. The magnetic atoms are taken to be those of Fe and Ni.", "The spins lie in the plane at right angles to c. Along c they cost 0.083 meV per magnetic atom more, so K = −0.90 MJ/m³, to within about 0.02 from the k-points and how they are summed.", "In meV per magnetic atom, the energy along a less that along c is made of +0.005 from spin–orbit coupling in second variation with smearing, +0.000 from removing the smearing and −0.087 from the dipolar fields between the atoms (without a sample's shape). Half the change in each element's spin–orbit energy is Fe +0.028, Ni −0.024, Cu +0.001. That splits what two elements cause together equally between them, and would add up to the first part if second order were exact.", "Orbital moments are means over a site's atoms, projected on orthogonalised (Löwdin) atomic orbitals, in second variation, and positive where parallel to the atom's spin.", "The elements' parts nearly cancel, so second variation may be far off a self-consistent result.", "The dipolar part is summed over the spin density of the run without spin–orbit coupling. It leaves out each atom's field on itself, taking an atom to be all the points that lie nearest to it.", "In its projected form, r²SCAN sees the spin density only along the direction that is being tested, so a tilt of the spins away from that direction has no exchange field.", "The finest k-mesh has 4,232 points. The directions' energies are summed on it by tetrahedra, which have no smearing but converge more slowly with the k-mesh. The density, the spin and orbital moments and the elements' shares have a Gaussian smearing of 0.1 eV. The PAW data and the cutoff, of 561 eV, are the defaults of the DFT code.", "The remaining notes are on the crystal's structure and ground state.", "The magnetic order is undecided, since the lowest states are too close to rank with confidence."]}, "run_times": {"this_property": ["r²SCAN single point (8 atoms, 529 k-points, spin-polarised): 17 s on 4 vCPUs (Intel Xeon).", "NumPy and SciPy, dipolar sum over the spin density: 2 s on 4 vCPUs (Intel Xeon).", "r²SCAN single point with force-theorem magnetic anisotropy, continued from the converged state, 2 runs (8 atoms, 529 k-points, spin-polarised): 41 s and 2.4 min (4,232-point k-mesh for the non-self-consistent bands) on 4 vCPUs (Intel Xeon).", "Together these used 14 vCPU-minutes."]}}